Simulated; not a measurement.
{"formula": "Zn", "space_group": "P6_3/mmc", "property": "the optical frequencies, with the atoms that move in each", "method": {"name": "lattice dynamics at Γ, starting from the crystal as relaxed in revPBE+D3", "program": "our DFT code", "run_in": "revPBE+D3", "as_run": ["Our DFT code calculated the vibrations at Γ by perturbation theory in revPBE+D3, for the relaxed crystal."], "in_general": "The harmonic frequencies at the zone centre of the primitive cell are calculated in the ground state's own method and magnetic order, for a metal or an insulator. They leave out the longitudinal shift, anharmonicity and the rest of the zone, so they can't show that a crystal is stable. Against 15 or more crystals' measurements, r²SCAN's and HSE06's highest frequency was typically 2 or 3% off, more if soft. Our DFT code gives the force constants, or VASP the forces on displaced atoms, from which our own scripts take them. The scripts impose the crystal's symmetry and the acoustic sum rule, and find the modes."}, "notes": ["Our DFT code calculated the vibrations at Γ by perturbation theory in revPBE+D3, for the relaxed crystal."], "structure": {"cell": {"a": 2.612, "c": 4.673}, "sites": [["Zn", "2c", "1/3", "2/3", 0.25]], "relaxed_in": "revPBE+D3", "starting_structure": "a measured one from the Crystallography Open Database"}, "values": {"lowest_optical_vibration_at_Γ_in_cm⁻¹": 88, "highest_vibration_at_Γ_without_the_longitudinal_shift_in_cm⁻¹": 192}, "notes_on_the_results": {"notes": ["Optical vibrations at Γ in cm⁻¹: 88 (×2), 192.", "The root mean square of all the frequencies at Γ, with the three acoustic ones as zero, is 93 cm⁻¹."]}, "run_times": {"this_calculation": ["Our DFT code, revPBE+D3 DFPT Γ-point phonons with their ground state (2 atoms, 8,750 k-points): 16 s on 16 vCPUs (AMD EPYC)."]}}